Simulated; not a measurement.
{"formula": "Co2Fe3Ti(PO4)6", "space_group": "R3", "property": "band gap", "method": {"name": "HSE06, without phonons or spin–orbit coupling", "program": "dft", "known_error": "In our tests on 44 magnetic insulators of 3d metals, HSE06 missed the measured gap, mostly an edge of absorption, by 0.7 eV on average, and was usually too wide."}, "notes": ["HSE06 can hold up moments and open a false gap in a compound that is really a metal, as many with one d electron or a mixed valence are.", "Coordinates of k are in the reciprocal axes of the conventional cell.", "The remaining notes are on the crystal's structure and ground state.", "r²SCAN+U can choose the wrong magnetic order, or give one to a crystal that really has none."], "caution": "The crystal's structure or ground state is in some doubt; see the notes after the results.", "values": {"band_gap_eV": 1.43, "gap_type": "direct", "valence_top_at": "zone-boundary point k = (0.5, 0, 0.5)", "conduction_bottom_at": "zone-boundary point k = (0.5, 0, 0.5)", "least_direct_gap_eV": 1.43, "sizes_of_the_largest_moments_within_atomic_spheres_μB": {"Fe": 4.03, "Co": 3.16}}, "structure": {"cell": {"a": 8.56, "c": 20.327}, "sites": [["Co", "3a", 0, 0, -0.0005], ["Co", "3a", 0, 0, 0.4994], ["Fe", "3a", 0, 0, 0.1424], ["Fe", "3a", 0, 0, 0.353], ["Fe", "3a", 0, 0, 0.644], ["Ti", "3a", 0, 0, 0.8547], ["P", "9b", 0.0007, 0.7044, 0.2473], ["P", "9b", 0.0375, 0.369, 0.4152], ["O", "9b", 0.0056, 0.8042, 0.3096], ["O", "9b", 0.0109, 0.1947, 0.809], ["O", "9b", 0.0072, 0.83, 0.9221], ["O", "9b", 0.0209, 0.182, 0.4278], ["O", "9b", 0.1416, 0.6779, 0.8528], ["O", "9b", 0.1434, 0.4612, 0.3538], ["O", "9b", 0.1625, 0.4849, 0.7399], ["O", "9b", 0.1707, 0.684, 0.2376]], "relaxed_in": "r²SCAN+U (U = 2.3 eV on Co, 2.5 eV on Fe and 1.4 eV on Ti)", "starting_structure": "a calculated one from the Materials Project"}, "ground_state": {"method": "r²SCAN+U", "program": "dft", "energy_above_hull_meV_per_atom": 39, "band_gap_eV": 0.25, "magnetic_order": "ferrimagnetic", "kind_of_order_is_decided_in_this_method": false}, "notes_on_the_results": {"notes": ["Both edges belong to the minority spin.", "The conduction bands are as low at Γ, to within 0.01 eV.", "The remaining notes are on the crystal's structure and ground state.", "The magnetic order is undecided, since the runs disagree on how the lowest states rank.", "Against the structure on which the magnetic orders were first compared, the lowest one's relaxation strains the crystal by up to 1.1% and shifts atoms by up to 0.09 Å."]}, "run_times": {"this_property": ["HSE06 single point with band energies, 2 runs (36 atoms, 3×3×3 k-mesh, bands at 7 k-points, spin-polarised): 2.5 to 2.7 min each on 32 vCPUs (AMD EPYC)."]}}